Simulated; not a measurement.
{"formula": "LaAgPF", "space_group": "P4/nmm", "property": "band gap", "method": {"name": "HSE06, without phonons or spin–orbit coupling, but for the values that name the coupling", "program": "dft", "known_error": "In our tests on 80 compounds of Cu or Ag, HSE06 missed the measured gap by 0.35 eV on average, and was usually too narrow."}, "notes": ["The change that spin–orbit coupling makes to the gap is from HSE06 made self-consistent with it."], "values": {"band_gap_eV": 0.41, "gap_type": "indirect", "valence_top_at": "Γ", "conduction_bottom_at": "Z", "least_direct_gap_eV": 0.48, "least_direct_gap_at": "Z", "band_gap_with_spin_orbit_eV": 0.38, "least_direct_gap_with_spin_orbit_eV": 0.45}, "structure": {"origin_choice": 2, "cell": {"a": 4.037, "c": 8.977}, "sites": [["La", "2c", 0.25, 0.25, 0.3208], ["Ag", "2a", 0.75, 0.25, 0], ["P", "2c", 0.25, 0.25, 0.8038], ["F", "2b", 0.75, 0.25, 0.5]], "relaxed_in": "r²SCAN", "starting_structure": "a calculated one from the Alexandria database"}, "ground_state": {"method": "r²SCAN", "program": "dft", "energy_above_hull_meV_per_atom": 8, "band_gap_eV": 0.23, "magnetic_order": "none"}, "run_times": {"this_property": ["HSE06 single point with band energies, 4 runs (8 atoms, 147 k-points): from 16 s (bands at 2 k-points) to 24 s (bands at 6 k-points) on 16 vCPUs (AMD EPYC), summing to 85 s.", "HSE06 single point (8 atoms, 147 k-points): 20 s on 16 vCPUs (AMD EPYC).", "r²SCAN+SOC single point with band energies (8 atoms, 72 k-points, with a search for the band edges over many further k-points): 11 s on 16 vCPUs (AMD EPYC).", "HSE06+SOC single point with band energies, 4 runs (8 atoms, 147 k-points): from 1.9 min (bands at 1 k-point) to 2.6 min (bands at 9 k-points) on 16 vCPUs (AMD EPYC), summing to 9.4 min.", "Together these used 3.0 vCPU-hours."]}}